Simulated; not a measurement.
{"formula": "ZnIr2Se4", "space_group": "Fd-3m", "property": "electronic permittivity and Born charges", "method": {"name": "HSE06 perturbation theory, with the ions held, on the structure from r²SCAN", "program": "dft", "known_error": "In our tests of HSE06 on 19 crystals without moments, the electronic permittivity was typically 2% from the measured one, and at worst 35% too low."}, "notes": ["The indices and the reflectance, at normal incidence, hold well below the gap and above the vibrations, and the polarisability is by Clausius and Mossotti's relation.", "Tensors have x along a and y in the plane of a and b, and a Born tensor is that of the atom at its site's listed position, with a row for each direction of the field.", "The structure's stability wasn't tested in HSE06.", "The values leave out spin–orbit coupling."], "caution": "Some of these results are doubtful; see the notes after them.", "structure": {"origin_choice": 2, "cell": {"a": 10.5}, "sites": [["Zn", "8a", 0.125, 0.125, 0.125], ["Ir", "16d", 0.5, 0.5, 0.5], ["Se", "32e", 0.2632, 0.2632, 0.2632]], "relaxed_in": "r²SCAN", "starting_structure": "a calculated one from the Open Quantum Materials Database"}, "values": {"electronic_permittivity": 10.5, "refractive_index": 3.24, "principal_refractive_indices": [3.237, 3.237, 3.237], "birefringence": 0.0, "reflectance_below_the_gap": 0.279, "electronic_polarisability_Å3_per_formula_unit": 26.2, "electronic_permittivity_tensor": [[10.5, 0, 0], [0, 10.5, 0], [0, 0, 10.5]], "born_charges_e": [{"site": "Zn", "mean": 1.99}, {"site": "Ir", "mean": 0.11, "tensor": [[0.11, 0.41, 0.41], [0.41, 0.11, 0.41], [0.41, 0.41, 0.11]]}, {"site": "Se", "mean": -0.55, "tensor": [[-0.55, -0.1, -0.1], [-0.1, -0.55, -0.1], [-0.1, -0.1, -0.55]]}]}, "ground_state": {"method": "r²SCAN", "program": "dft", "energy_above_hull_meV_per_atom": 25, "magnetic_order": "none"}, "notes_on_the_results": {"notes": ["Where the gap without exact exchange is narrow or closed, as it is here, HSE06's electronic permittivity can be far off.", "The remaining notes are on the crystal's structure and ground state.", "At its size, the gap in r²SCAN is typically 20 to 40% too narrow, by our tests, and can be under half the real one."]}, "run_times": {"this_property": ["HSE06 single point (14 atoms, 3×3×3 k-mesh): 12 s on 16 vCPUs (AMD EPYC).", "HSE06 DFPT permittivity and Born charges with their ground state (14 atoms, 3×3×3 k-mesh, 6×6×6 k-mesh for the field's response in a reduced basis, 2×2×2 k-mesh for the exact exchange in that response): 8.0 min on 32 vCPUs (Intel Xeon).", "Together these used 4.3 vCPU-hours."]}}